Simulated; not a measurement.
{"formula": "Li2CuNbS4", "space_group": "Pmn2_1", "property": "Bader charges", "method": {"name": "r²SCAN, with Bader's analysis of the density", "program": "our DFT code", "known_error": "In our tests on over 100 crystals, our DFT code's and VASP's mean charges of an element differed by 0.01 e in the median, and by about 0.3 e at most, in perchlorates, where our DFT code's match a calculation with all the electrons."}, "notes": ["A Bader charge is not an oxidation state: in a salt it's usually smaller, and in an alloy it also counts how the atoms share the space.", "Our own script averages the atoms' charges, and gives any maximum of the density on a bond between two like atoms of a non-metal or metalloid to those atoms.", "The remaining notes are on the crystal's structure and ground state.", "r²SCAN puts Cu's and Ag's filled d levels too high, so such a compound's gap is typically 0.6 to 1.1 eV too narrow, and can close."], "structure": {"cell": {"a": 7.624, "b": 6.822, "c": 6.341}, "sites": [["Li", "4b", 0.25, 0.1687, 0], ["Cu", "2a", 0, 0.3407, 0.4971], ["Nb", "2a", 0, 0.665, 0.002], ["S", "2a", 0, 0.3533, 0.1357], ["S", "2a", 0, 0.6514, 0.6424], ["S", "4b", 0.2486, 0.1768, 0.6107]], "relaxed_in": "r²SCAN", "starting_structure": "a calculated one from the Alexandria database"}, "values": {"mean_charges_e": {"Li": 0.89, "Cu": 0.6, "Nb": 1.95, "S": -1.08}, "mean_basin_volumes_Å3": {"Li": 3.7, "Cu": 14.0, "Nb": 14.6, "S": 32.2}}, "ground_state": {"method": "r²SCAN", "program": "our DFT code", "energy_above_hull_meV_per_atom": 35, "magnetic_order": "none"}, "run_times": {"this_property": ["Our DFT code, r²SCAN single point with Bader charges (16 atoms, 120 k-points): 45 s on 4 vCPUs (Intel Xeon)."]}}